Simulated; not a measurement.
{"subject": "A step of wet etching: the Si–Sb bond of SiH₂(OH)–SbH₂, attacked in water by H₃O⁺ (hydrolysis), with 3 further water molecules", "context": "The cluster is a free molecule that stands for one site of antimony-doped silicon, with no lattice to hold it. The etchant is met in acid baths. Clusters and etchants are crossed systematically, so this needn't be a workable etch, and one step's rate isn't a film's etch rate.", "cluster_smiles": "O[SiH2:1][SbH2:2]", "etchant_smiles": "[OH3+:3]", "numbered_atoms": "1 is the centre, 2 leaves it, and 3 or an atom like it attacks. Protons on N, O, S and halogens are free to move, so the names are of the starting forms.", "total_charge": 1, "method": {"search": "A learned potential (OrbMol-v2), with a correction for the solvent that we fitted to DFT, searched at random for the complexes, intermediates and saddles, with protons passing directly or by way of the other molecules. It kept only paths on which the named etchant breaks the named bond, though a water may bind the centre too, and which leave the cluster's other bonds whole. So an attack by another of the molecules, on another bond or on a capping group may be faster. Most of that search ran on a quicker network that we taught to copy the potential, which then refined the lowest. All structures are closed shells, so no path by way of radicals, or of the solid's own electrons and holes, was searched.", "structures_and_vibrations": "B3LYP-D4 in PySCF, in a C-PCM continuum of water with SMD's radii (but at least 2 Å for metals), then converged the lowest candidates, followed each saddle downhill to both its ends by relaxations in short steps, and gave the vibrations, by differences of its forces. Its basis is def2-SVP on H to F, and def2-TZVP on heavier atoms without the main groups' f functions, with diffuse functions on N, chalcogens and halogens. Every structure, vibration and energy here is from DFT or beyond. ", "energies": "Final energies are single points by PySCF, in the def2-TZVPD basis with density fitting, in SMD's continuum of water at 25 °C, with SMD18's radii for Br and I and at least 2 Å for each metal. Elements past Kr have def2's scalar-relativistic core potentials, and there is no other relativity, no spin–orbit coupling and no counterpoise correction. The second continuum is C-PCM, with 1.2 times the van der Waals radii (1.32 Å for H, and at least 2.4 Å for metals) and no surface tensions. The values in a vacuum are on the same structures. There most ions with two or more negative charges don't bind their last electrons, which only the basis holds in. CCSD(T) is a composite estimate of its basis limit in a vacuum, with ωB97M-V's solvation energy added: Hartree–Fock in quadruple zeta, MP2's correlation extrapolated from triple and quadruple zeta (both by PySCF), and Psi4's DLPNO-CCSD(T) less its local MP2 in triple zeta, with its normal cut-offs, but for a tight one on pairs and looser ones on triples. The bases are jun-cc-pV(n+d)Z for H, B to F and Al to Cl, cc-pwCVnZ for the d block, and aug-cc-pwCVnZ less its highest diffuse shell for the heavier p block, with core potentials from Cu on. The d block's outer cores and the heavier p block's d shells are correlated, and other cores are frozen. On 14 small reactions of ours, the local approximation was 0.014 eV (0.6% of their mean size) from canonical CCSD(T) on average, and at most 0.04 eV (3%), and bound every complex a little too weakly.", "charges_and_bond_orders": "Charges, Wiberg's bond orders (both in intrinsic atomic orbitals) and frontier levels are ωB97M-V's in SMD. Atoms are numbered by their lines in that point's own structure, and angles are in degrees.", "free_energies": "A free energy adds to each method's energy the zero-point and thermal terms of a rigid rotor and harmonic oscillator, with Grimme's free-rotor entropy for soft modes, at 1 mol/L. Each state is the lowest arrangement that was found for it, with no symmetry number or entropy of conformers, so values are for one bond. Changes of conformer and of hydrogen bonds, the moves of protons away from an intermediate's centre or within the reactants' and products' complexes, and a metal's uptake of water are all taken to be fast.", "barriers_and_rates": "The barrier is the largest rise in free energy along the path, from the separate reactants, their complex, or any intermediate that is reached before that rise's top. B3LYP-D4, with estimated thermal terms, judges which minima off the path are so reached. But where such a minimum seemed deep enough to raise the barrier, and its way in lay within about 30 kJ/mol of that top, ωB97M-V at 25 °C settles it for all methods. Every method's barrier is along the path that is lowest by ωB97M-V, which needn't be its own lowest. Rates are Eyring's, with no tunnelling or recrossing. The continuum is that of pure water at 25 °C at every temperature, which is a rough stand-in for a hot or concentrated bath, and its own entropy is counted in the energy. Bringing molecules together costs a gas's entropy here, so a barrier from the separate reactants probably grows too fast with temperature, by roughly 15 kJ/mol in 100 K, and these rates give no reliable activation energy."}, "known_errors": "These calculations missed their check against measurements, in every method. On 31 measured rates of molecules in water, ωB97M-V's barriers are 13 kJ/mol (17%) off on average, which is over a hundredfold in rate. It orders 49 of 53 clearly different pairs of molecules' rates rightly, but its differences are about as far off as the measured ones are large. Against 19 etch rates of Si, Ge and their compounds, each taken as one site's barrier, it's 27 kJ/mol (30%) off, and orders only 16 of 21 clear pairs rightly, so it doesn't predict selectivities. Its 22 activation energies are 30 kJ/mol (51%) too low on average. No molecule tested an oxidation, fluoride's attack on Si, or any bond of Si or Ge but Si–O, and nothing tested HfO₂, ZrO₂, a low-k film or any III–V compound but AlN. H₃O⁺ has to stay beside the bond, and one of its own few waters attacks, so its barrier is probably higher than in a bath. Water's own path also runs in such a bath, so a barrier above water's doesn't mean that this etchant slows the step. In our own tests, three new searches in place of the one, with an earlier and less thorough way of following them up, moved 102 barriers by 4 kJ/mol (6%) on average, 13 of them by over 10, and by at most 26. Converging and vibrating the structures again in a triple-zeta basis on every atom moved 21 smaller cases' barriers by 1.2 kJ/mol (1.4%) on average, and by at most 4. The forces leave out the grid's response. Adding it, on a finer grid, moved 34 structures' free energies by 0.3 kJ/mol on average (0.4% of a typical barrier), and by at most 3.", "separate_reactants": {"about": "The zero of every level is the cluster alone at 1 mol/L, and the etchant together with its waters at 1 mol/L, each in the continuum.", "cluster": {"centre": "Si2", "centre's_charge": 0.86, "centre's_neighbours": [{"atoms": "Si2–Sb3", "group": "SbH₂, which leaves", "length_ang": 2.596, "bond_order": 0.99, "charge": 0.19}, {"atoms": "Si2–O1", "group": "OH", "length_ang": 1.67, "bond_order": 0.74, "charge": -0.91, "hydrogen_bonds_accepted": 0, "angle_from_the_leaving_atom": 115}, {"atoms": "Si2–H5", "group": "H", "length_ang": 1.489, "bond_order": 0.9, "charge": -0.18, "angle_from_the_leaving_atom": 109}, {"atoms": "Si2–H6", "group": "H", "length_ang": 1.483, "bond_order": 0.92, "charge": -0.16, "angle_from_the_leaving_atom": 111}], "highest_filled_eV": -8.729, "lowest_empty_eV": 1.001}, "etchant_with_its_waters": {"molecules": "H₃O⁺ + 3 H₂O", "highest_filled_eV": -12.24, "imaginary_modes_counted_as_real_per_cm": ["30i"]}}, "mechanism": "associative: the centre takes a new group, and the bond breaks afterwards", "lowest_path_found": [{"point": "the reactants' complex", "molecules": "SbSiH₅O + H₃O⁺ + 3 H₂O", "free_energy_at_25_C_kJ_per_mol": {"ωB97M-V": 32.3, "PBE0-D3(BJ)": 25.8, "r²SCAN-D4": 28.9, "LC-ωPBE-D3(BJ)": 31.8, "CCSD(T)": 32.9, "ωB97M-V in C-PCM": 41.7}, "centre": "Si2", "centre's_charge": 0.85, "centre's_neighbours": [{"atoms": "Si2–Sb3", "group": "SbH₂, which leaves", "length_ang": 2.6, "bond_order": 0.98, "charge": 0.18}, {"atoms": "Si2–O1", "group": "OH", "length_ang": 1.673, "bond_order": 0.73, "charge": -0.89, "hydrogen_bonds_accepted": 1, "angle_from_the_leaving_atom": 109}, {"atoms": "Si2–H9", "group": "H", "length_ang": 1.487, "bond_order": 0.9, "charge": -0.17, "angle_from_the_leaving_atom": 113}, {"atoms": "Si2–H10", "group": "H", "length_ang": 1.483, "bond_order": 0.93, "charge": -0.16, "angle_from_the_leaving_atom": 111}]}, {"point": "saddle 1", "what": "Between the two ends of its descents, H13 moves from O5 to O6 and H18 moves from O6 to Sb3.", "unstable_mode_per_cm": "504i", "that_mode_mostly_changes": ["O6–H18", "Sb3–H18"], "free_energy_at_25_C_kJ_per_mol": {"ωB97M-V": 110.7, "PBE0-D3(BJ)": 100.4, "r²SCAN-D4": 100.1, "LC-ωPBE-D3(BJ)": 99.3, "CCSD(T)": 114.2, "ωB97M-V in C-PCM": 122.1}, "energy_without_thermal_terms_by_ωB97M-V_kJ_per_mol": 57.1, "centre": "Si2", "centre's_charge": 0.94, "centre's_neighbours": [{"atoms": "Si2–Sb3", "group": "SbH₃, which leaves", "length_ang": 2.597, "bond_order": 0.89, "charge": 0.56}, {"atoms": "Si2–O1", "group": "OH", "length_ang": 1.642, "bond_order": 0.79, "charge": -0.91, "hydrogen_bonds_accepted": 1, "angle_from_the_leaving_atom": 108}, {"atoms": "Si2–H9", "group": "H", "length_ang": 1.48, "bond_order": 0.91, "charge": -0.15, "angle_from_the_leaving_atom": 106}, {"atoms": "Si2–H10", "group": "H", "length_ang": 1.476, "bond_order": 0.93, "charge": -0.14, "angle_from_the_leaving_atom": 108}], "other_changing_bonds": [{"atoms": "Sb3–H18", "length_ang": 1.797, "bond_order": 0.75}, {"atoms": "O6–H18", "length_ang": 1.496, "bond_order": 0.2}]}, {"point": "intermediate 1", "what": "an intermediate with the bond whole", "molecules": "SbSiH₆O⁺ + 4 H₂O", "free_energy_at_25_C_kJ_per_mol": {"ωB97M-V": 81.2, "PBE0-D3(BJ)": 86.1, "r²SCAN-D4": 86.1, "LC-ωPBE-D3(BJ)": 73.0, "CCSD(T)": 86.2, "ωB97M-V in C-PCM": 90.9}, "energy_without_thermal_terms_by_ωB97M-V_kJ_per_mol": 26.5, "centre": "Si2", "centre's_charge": 0.99, "centre's_neighbours": [{"atoms": "Si2–Sb3", "group": "SbH₃, which leaves", "length_ang": 2.615, "bond_order": 0.83, "charge": 0.78}, {"atoms": "Si2–O1", "group": "OH", "length_ang": 1.623, "bond_order": 0.84, "charge": -0.92, "hydrogen_bonds_accepted": 0, "angle_from_the_leaving_atom": 109}, {"atoms": "Si2–H9", "group": "H", "length_ang": 1.476, "bond_order": 0.9, "charge": -0.15, "angle_from_the_leaving_atom": 104}, {"atoms": "Si2–H10", "group": "H", "length_ang": 1.474, "bond_order": 0.92, "charge": -0.13, "angle_from_the_leaving_atom": 104}], "imaginary_modes_counted_as_real_per_cm": ["7i"]}, {"point": "held point 1", "what": "No lower saddle was found for this part, in which Si2–O6 forms. In its place this is the structure relaxed with Si2–O6 held apart, from which DFT falls to the bonded side when it's let go.", "force_left_on_that_bond_eV_per_ang": 0.09, "free_energy_at_25_C_kJ_per_mol": {"ωB97M-V": 97.3, "PBE0-D3(BJ)": 104.9, "r²SCAN-D4": 107.5, "LC-ωPBE-D3(BJ)": 86.8, "CCSD(T)": 100.1, "ωB97M-V in C-PCM": 125.9}, "energy_without_thermal_terms_by_ωB97M-V_kJ_per_mol": 49.2, "centre": "Si2", "centre's_charge": 0.99, "centre's_neighbours": [{"atoms": "Si2–Sb3", "group": "SbH₃, which leaves", "length_ang": 2.613, "bond_order": 0.84, "charge": 0.78}, {"atoms": "Si2–O1", "group": "OH", "length_ang": 1.637, "bond_order": 0.8, "charge": -0.89, "hydrogen_bonds_accepted": 0, "angle_from_the_leaving_atom": 109}, {"atoms": "Si2–O6", "group": "OH₂", "length_ang": 3.767, "bond_order": 0, "charge": -0.85, "hydrogen_bonds_accepted": 0, "angle_from_the_leaving_atom": 67}, {"atoms": "Si2–H9", "group": "H", "length_ang": 1.471, "bond_order": 0.93, "charge": -0.12, "angle_from_the_leaving_atom": 106}, {"atoms": "Si2–H10", "group": "H", "length_ang": 1.476, "bond_order": 0.91, "charge": -0.14, "angle_from_the_leaving_atom": 105}]}, {"point": "intermediate 2", "what": "an adduct", "molecules": "SbSiH₈O₂⁺ + 3 H₂O", "free_energy_at_25_C_kJ_per_mol": {"ωB97M-V": 88.8, "PBE0-D3(BJ)": 96.0, "r²SCAN-D4": 95.8, "LC-ωPBE-D3(BJ)": 82.1, "CCSD(T)": 97.5, "ωB97M-V in C-PCM": 101.9}, "energy_without_thermal_terms_by_ωB97M-V_kJ_per_mol": 29.8, "centre": "Si2", "centre's_charge": 1.05, "centre's_neighbours": [{"atoms": "Si2–Sb3", "group": "SbH₃, which leaves", "length_ang": 2.68, "bond_order": 0.73, "charge": 0.7}, {"atoms": "Si2–O1", "group": "OH", "length_ang": 1.708, "bond_order": 0.64, "charge": -0.94, "hydrogen_bonds_accepted": 0, "angle_from_the_leaving_atom": 91}, {"atoms": "Si2–O6", "group": "OH₂", "length_ang": 1.976, "bond_order": 0.37, "charge": -0.73, "hydrogen_bonds_accepted": 0, "angle_from_the_leaving_atom": 86}, {"atoms": "Si2–H9", "group": "H", "length_ang": 1.476, "bond_order": 0.9, "charge": -0.17, "angle_from_the_leaving_atom": 114}, {"atoms": "Si2–H10", "group": "H", "length_ang": 1.472, "bond_order": 0.91, "charge": -0.16, "angle_from_the_leaving_atom": 114}]}, {"point": "saddle 2", "what": "Between the two ends of its descents, Si2–Sb3 breaks and H19 moves from O6 to O7.", "unstable_mode_per_cm": "153i", "that_mode_mostly_changes": ["Si2–Sb3"], "free_energy_at_25_C_kJ_per_mol": {"ωB97M-V": 92.1, "PBE0-D3(BJ)": 98.9, "r²SCAN-D4": 95.9, "LC-ωPBE-D3(BJ)": 90.4, "CCSD(T)": 102.3, "ωB97M-V in C-PCM": 104.6}, "energy_without_thermal_terms_by_ωB97M-V_kJ_per_mol": 35.3, "centre": "Si2", "centre's_charge": 1.17, "centre's_neighbours": [{"atoms": "Si2–Sb3", "group": "SbH₃, which leaves", "length_ang": 2.898, "bond_order": 0.52, "charge": 0.56}, {"atoms": "Si2–O1", "group": "OH", "length_ang": 1.69, "bond_order": 0.69, "charge": -0.91, "hydrogen_bonds_accepted": 0, "angle_from_the_leaving_atom": 84}, {"atoms": "Si2–O6", "group": "OH₂", "length_ang": 1.86, "bond_order": 0.46, "charge": -0.71, "hydrogen_bonds_accepted": 0, "angle_from_the_leaving_atom": 81}, {"atoms": "Si2–H9", "group": "H", "length_ang": 1.474, "bond_order": 0.89, "charge": -0.18, "angle_from_the_leaving_atom": 109}, {"atoms": "Si2–H10", "group": "H", "length_ang": 1.473, "bond_order": 0.9, "charge": -0.17, "angle_from_the_leaving_atom": 124}], "other_changing_bonds": [{"atoms": "O6–H19", "length_ang": 1.032, "bond_order": 0.64}, {"atoms": "O7–H19", "length_ang": 1.529, "bond_order": 0.19}]}, {"point": "the products' complex", "molecules": "SiH₄O₂ + SbH₃ + H₃O⁺ + 2 H₂O", "energy_without_thermal_terms_by_ωB97M-V_kJ_per_mol": -91.2, "centre": "Si2", "centre's_charge": 1.38, "centre's_neighbours": [{"atoms": "Si2–Sb3", "group": "SbH₃, which leaves", "length_ang": 4.357, "bond_order": 0, "charge": 0.35}, {"atoms": "Si2–O1", "group": "OH", "length_ang": 1.668, "bond_order": 0.72, "charge": -0.86, "hydrogen_bonds_accepted": 1}, {"atoms": "Si2–O6", "group": "OH", "length_ang": 1.656, "bond_order": 0.75, "charge": -0.88, "hydrogen_bonds_accepted": 1}, {"atoms": "Si2–H9", "group": "H", "length_ang": 1.47, "bond_order": 0.9, "charge": -0.17}, {"atoms": "Si2–H10", "group": "H", "length_ang": 1.476, "bond_order": 0.89, "charge": -0.18}]}], "barrier": {"range_over_the_methods_kJ_per_mol": 26.6, "that_range_as_percent_of_ωB97M-V's_barrier": 24, "by_ωB97M-V_it_runs": "from the separate reactants to saddle 1", "its_parts_by_ωB97M-V_kJ_per_mol": {"energy_in_a_vacuum": 36.0, "the_continuum": 21.1, "zero_point_energy": -1.6, "thermal_enthalpy": -3.3, "minus_T_times_entropy": 58.5}, "the_same_rise_by_the_structures'_B3LYP-D4_kJ_per_mol": 99.1}, "rates": [{"celsius": 25, "barrier_by_ωB97M-V_kJ_per_mol": 110.7, "log10_of_the_rate_per_second_with_1_mol_per_L_of_etchant": {"ωB97M-V": -6.6, "PBE0-D3(BJ)": -5.6, "r²SCAN-D4": -6.0, "LC-ωPBE-D3(BJ)": -4.6, "CCSD(T)": -7.2, "ωB97M-V in C-PCM": -9.3}, "log10_of_the_dilute_rate_constant_from_the_separate_reactants_by_ωB97M-V_L_per_mol_s": -6.6}, {"celsius": 80, "barrier_by_ωB97M-V_kJ_per_mol": 121.4, "log10_of_the_rate_per_second_with_1_mol_per_L_of_etchant": {"ωB97M-V": -5.1, "PBE0-D3(BJ)": -4.0, "r²SCAN-D4": -4.4, "LC-ωPBE-D3(BJ)": -3.4, "CCSD(T)": -5.6, "ωB97M-V in C-PCM": -7.1}}, {"celsius": 160, "barrier_by_ωB97M-V_kJ_per_mol": 136.7, "log10_of_the_rate_per_second_with_1_mol_per_L_of_etchant": {"ωB97M-V": -3.5, "PBE0-D3(BJ)": -2.3, "r²SCAN-D4": -2.6, "LC-ωPBE-D3(BJ)": -2.2, "CCSD(T)": -4.0, "ωB97M-V in C-PCM": -4.9}}], "net_reaction": {"about": "That bond's reaction with the neutral reagent, between separate molecules in the continuum with no explicit water, each at 1 mol/L but for water, which is pure. Against eight measured equilibria, ωB97M-V's net reactions are 28 kJ/mol (109%) too favourable for the four in which HF replaces a borate's OH, and 6 (47%) off on average for the rest.", "smiles": "O + O[SiH2][SbH2] >> O[SiH2]O + [SbH3]", "free_energy_at_25_C_kJ_per_mol": {"ωB97M-V": -86.1, "PBE0-D3(BJ)": -68.7, "r²SCAN-D4": -81.3, "LC-ωPBE-D3(BJ)": -77.3, "CCSD(T)": -81.2, "ωB97M-V in C-PCM": -90.2}, "energy_without_thermal_terms_by_ωB97M-V_kJ_per_mol": -68.7}, "other_saddles_or_held_points": {"about": "These are the structures' own B3LYP-D4 energies, with no thermal terms, above the reactants' complex. None is on the paths above.", "list": [{"between": ["the reactants' complex", "an adduct"], "is_a_saddle": true, "energy_kJ_per_mol": 36.8, "changing_bonds_ang": ["O–H 1.20", "Si–O 2.66", "O–H 1.21"]}, {"between": ["the products' complex", "an intermediate with the bond broken and a new group on the centre"], "is_a_saddle": true, "energy_kJ_per_mol": 77.6, "changing_bonds_ang": ["Sb–H 2.13", "O–H 1.24", "O–H 1.18", "O–H 1.15"]}, {"between": ["the reactants' complex", "an intermediate with the bond broken and a new group on the centre"], "is_a_saddle": true, "energy_kJ_per_mol": 96.7, "changing_bonds_ang": ["Si–Sb 3.42", "O–H 1.05", "O–H 1.45"]}, {"between": ["the reactants' complex", "the products' complex"], "is_a_saddle": true, "energy_kJ_per_mol": 109.9, "changing_bonds_ang": ["Si–Sb 2.63", "Si–O 2.64", "Sb–H 1.83", "O–H 1.44"]}]}, "starts_in_the_search": 8484, "series": ["SiH₂(OH) bound to a dopant, in which what changes is the group that leaves", "SiH₂(OH)–SbH₂ with each etchant"], "structures_ang": {"the separate cluster": ["O -0.702 0.194 1.533", "Si -0.836 0.371 -0.122", "Sb 1.322 -0.188 -1.454", "H -0.374 -0.653 1.872", "H -1.944 -0.478 -0.640", "H -1.207 1.795 -0.306", "H 2.279 0.631 -0.284", "H 1.463 -1.673 -0.599"], "the reactants' complex": ["O 1.778 0.933 -0.424", "Si 2.248 -0.542 -1.059", "Sb 0.206 -2.151 -1.078", "O -1.425 0.960 1.331", "O -2.337 -1.431 1.592", "O 0.966 0.964 2.196", "O -0.829 1.482 -1.175", "H -1.098 0.803 -1.818", "H 2.831 -0.345 -2.414", "H 3.311 -1.041 -0.154", "H 1.058 -3.279 -2.054", "H -0.436 -1.358 -2.462", "H 0.911 1.272 -0.750", "H -1.289 1.157 0.350", "H -0.478 0.972 1.753", "H -1.848 -1.997 0.967", "H -3.270 -1.519 1.337", "H 1.219 1.777 2.662", "H 1.421 1.003 1.319", "H -1.807 0.012 1.419", "H -1.134 2.328 -1.540"], "saddle 1": ["O 2.073 -0.295 0.553", "Si 1.473 -1.372 1.638", "Sb -1.100 -1.033 1.748", "O 0.635 2.165 0.414", "O -0.524 1.275 -1.870", "O -2.569 -0.273 -1.095", "O 1.398 -0.684 -1.950", "H 1.879 -0.455 -0.425", "H 1.695 -2.780 1.242", "H 2.032 -1.064 2.969", "H -1.353 0.167 2.903", "H -1.733 -2.386 2.526", "H -1.882 0.362 -1.443", "H 0.024 2.162 1.167", "H 1.217 1.389 0.560", "H -0.620 1.976 -2.533", "H -0.156 1.708 -1.054", "H -1.960 -0.649 0.218", "H -3.348 0.270 -0.886", "H 0.724 0.026 -2.082", "H 2.095 -0.508 -2.601"], "intermediate 1": ["O 1.455 1.637 0.447", "Si 0.122 1.689 1.371", "Sb 0.116 -0.358 2.998", "O 1.616 -0.133 -1.496", "O -2.173 -0.490 -1.271", "O -0.068 -1.465 0.217", "O -0.420 0.541 -3.118", "H 1.552 0.978 -0.305", "H -1.157 1.568 0.645", "H 0.192 2.863 2.260", "H 1.443 -1.363 2.835", "H -1.235 -1.341 2.916", "H 0.959 0.104 -2.207", "H -0.518 0.058 -3.953", "H 0.660 -1.217 -0.395", "H -2.564 0.231 -0.754", "H -1.485 -0.880 -0.678", "H 2.465 -0.298 -1.934", "H -0.002 -2.424 0.335", "H -1.127 0.183 -2.524", "H 0.169 0.116 4.612"], "held point 1": ["O 0.834 0.324 4.265", "Si 0.138 -0.254 2.900", "Sb 0.388 1.530 1.008", "O 0.958 -0.369 -2.788", "O -1.460 0.895 -2.196", "O -1.745 -1.154 -0.235", "O 0.839 -2.176 -0.711", "H 1.800 0.387 4.343", "H -1.307 -0.377 3.145", "H 0.786 -1.464 2.358", "H 1.347 2.813 1.499", "H -1.062 2.215 0.533", "H 0.103 0.104 -2.671", "H 1.465 -1.882 -0.032", "H -1.725 -0.424 -0.886", "H -2.125 1.009 -2.894", "H -1.357 1.774 -1.797", "H 0.909 -0.770 -3.670", "H -0.858 -1.567 -0.323", "H 0.970 -1.552 -1.467", "H 1.102 0.940 -0.381"], "intermediate 2": ["O 1.787 0.078 3.390", "Si 1.058 -0.661 2.033", "Sb 0.572 1.740 0.948", "O 1.199 -0.514 -1.923", "O -1.345 0.430 -2.534", "O 0.275 -1.404 0.379", "O -2.227 -0.804 -0.200", "H 1.195 0.501 4.032", "H -0.116 -1.280 2.679", "H 2.297 -1.295 1.556", "H 0.093 2.892 2.078", "H -0.567 1.914 -0.274", "H 1.497 -1.164 -2.578", "H -2.802 -1.557 -0.405", "H 0.713 -1.155 -0.493", "H -1.404 1.398 -2.479", "H -1.751 0.200 -3.385", "H 0.342 -0.168 -2.266", "H -0.708 -1.243 0.225", "H -2.045 -0.371 -1.067", "H 1.938 2.462 0.282"], "saddle 2": ["O 0.038 0.387 3.571", "Si -0.621 -0.332 2.191", "Sb 1.150 1.482 0.787", "O 0.599 -0.427 -2.867", "O -1.689 0.534 -1.512", "O -0.847 -0.989 0.465", "O 1.086 -2.096 -0.790", "H -0.092 1.341 3.697", "H -1.996 0.202 2.162", "H -0.257 -1.702 2.591", "H 1.507 2.942 1.568", "H 0.837 2.066 -0.770", "H 0.364 -0.855 -3.704", "H 1.941 -1.872 -0.389", "H -1.233 -0.386 -0.244", "H -1.659 1.488 -1.328", "H -2.582 0.362 -1.852", "H -0.242 -0.055 -2.522", "H -0.059 -1.485 0.018", "H 1.022 -1.537 -1.610", "H 2.733 0.933 0.541"], "the products' complex": ["O 0.457 0.906 1.624", "Si -0.372 2.230 1.042", "Sb 1.981 -0.071 -1.813", "O 1.021 -3.048 0.286", "O -2.335 -0.663 -0.454", "O -1.123 1.876 -0.391", "O -0.713 -1.480 1.328", "H 1.371 0.775 1.316", "H -1.458 2.475 2.002", "H 0.573 3.350 0.869", "H 2.343 1.275 -0.807", "H 3.087 0.463 -3.013", "H -1.417 -1.228 0.610", "H 0.626 -3.826 -0.143", "H 1.442 -2.545 -0.436", "H -3.265 -0.639 -0.176", "H -2.051 0.277 -0.512", "H 0.682 0.773 -2.559", "H -0.586 1.849 -1.203", "H -0.033 -2.127 0.903", "H -0.230 -0.623 1.527"]}, "run_times": ["search by a learned potential (OrbMol-v2) plus a model of solvation, 2 runs (13 to 21 atoms): 310 to 1,008 s each on 16 vCPUs (AMD EPYC).", "convergence of saddles, with the descents to their ends, by B3LYP-D4 in C-PCM water, in PySCF, 13 runs (21 atoms): 120 to 2,007 s each on 8 vCPUs (AMD EPYC, Intel Xeon).", "relaxation of the lowest candidates by B3LYP-D4 in C-PCM water, in PySCF, 5 runs (21 atoms): 132 to 394 s each on 8 vCPUs (AMD EPYC, Intel Xeon).", "vibrations by B3LYP-D4 in C-PCM water, in PySCF, 7 runs (21 atoms): 276 to 553 s each on 16 vCPUs (AMD EPYC, Intel Xeon).", "def2-TZVPD single points in PySCF, in four functionals in SMD water, and in ωB97M-V also in C-PCM and a vacuum, 15 runs (3 to 21 atoms): 18 to 568 s each on 4 vCPUs (AMD EPYC, Intel Xeon).", "search by a learned potential (OrbMol-v2) plus a model of solvation, 4 runs (3 to 8 atoms): 10 to 135 s each on 4 vCPUs (AMD EPYC).", "relaxation of the lowest candidates by B3LYP-D4 in C-PCM water, in PySCF, 5 runs (3 to 13 atoms): 12 to 107 s each on 4 vCPUs (AMD EPYC).", "vibrations by B3LYP-D4 in C-PCM water, in PySCF, 5 runs (3 to 13 atoms): 7 to 149 s each on 4 vCPUs (AMD EPYC, Intel Xeon)."]}